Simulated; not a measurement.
{"formula": "MgScVS4", "space_group": "Imma", "property": "band gap", "method": {"name": "HSE06, without phonons or spin–orbit coupling", "program": "dft", "known_error": "In our tests on 44 magnetic insulators of 3d metals, HSE06 missed the measured gap, mostly an edge of absorption, by 0.7 eV on average, and was usually too wide."}, "notes": ["Whether the gap is direct is judged in the zone of the magnetic cell, which is twice as large as the crystal's primitive cell and folds its bands.", "HSE06 can open a false gap in a magnetic chalcogenide, pnictide or intermetallic compound of V, Cr, Fe, Co or Ni that is really a metal, or make a real gap far too wide: in one of our tests three times the measured one.", "The remaining notes are on the crystal's structure and ground state.", "r²SCAN can choose the wrong magnetic order, or give one to a crystal that really has none."], "caution": "The crystal's structure or ground state is in some doubt; see the notes after the results.", "values": {"band_gap_eV": 1.93, "gap_type": "direct", "least_direct_gap_eV": 1.93}, "structure": {"cell": {"a": 7.425, "b": 7.45, "c": 10.346}, "sites": [["Mg", "4e", 0, 0.25, 0.6261], ["Sc", "4a", 0, 0, 0], ["V", "4c", 0.25, 0.25, 0.25], ["S", "8h", 0, 0.0276, 0.2478], ["S", "8i", 0.2372, 0.25, 0.0132]], "relaxed_in": "r²SCAN", "starting_structure": "a calculated one from the Alexandria database"}, "ground_state": {"method": "r²SCAN", "program": "dft", "energy_above_hull_meV_per_atom": 42, "band_gap_eV": 0.46, "magnetic_order": "antiferromagnetic"}, "notes_on_the_results": {"notes": ["The remaining notes are on the crystal's structure and ground state.", "In its magnetic order, a distortion strains the crystal by up to 0.9% and shifts atoms by up to 0.03 Å, which is averaged out in the structure that is given."]}, "run_times": {"this_property": ["HSE06 single point with band energies (28 atoms, 16 k-points, bands at 4 k-points, spin-polarised): 2.2 min on 16 vCPUs (AMD EPYC)."]}}